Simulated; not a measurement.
{"material": "Im-3m Ta(110) on Fm-3m TaC(100)", "family": "joints between two conductors", "design": {"substrate": "TaC", "film": "Ta", "fit": 1}, "method": "One abrupt interface between two stoichiometric slabs in vacuum, at 0 K, with the film strained to the substrate. Indices are on the axes of each space group's standard setting. Each crystal was relaxed beforehand in r²SCAN+rVV10 in VASP. The learned potential PET-MAD ranked its faces and endings, and with D3 chose the arrangement, and but for magnetic metals and some other magnets set the film's thinning and inner displacements and each slab's far face, which DFT holds as they are. r²SCAN+rVV10 in our DFT code (PAW, 480 eV, dipole correction) relaxed up to 6 Å on each side of the interface, and the same atoms of each slab alone, for up to three pairs of endings. The values are those of the pair with the highest work of separation less the cost of its two cuts, which is the potential's less what the bare slabs gain in DFT.", "check_against_measurements": {"summary": "The works were compared with published values for 30 pairs. The 6 pairs of solid elements, whose values rest on estimated surface energies, were 0.27 J/m² off (root mean square), but the 24 of a metal on a carbide, nitride or boride, mostly measured as liquid drops and then raised by 28% (the median by which the solid metals' calculated surface energies exceed their liquids' measured surface tensions), were 1.3 J/m² too high on average, and their differences hardly beat predicting none (1.15 against 1.26 J/m²). The work functions of 41 faces, nearly all of elements, were 0.31 eV off, and 0.11 eV too low on average. Works between other compounds, and the distance, are unchecked. About a fifth of the library was added after this comparison: most of its magnets, ordered alloys and semimetals, every crystal of over 24 atoms, and those with Pr, Nd or a noble gas.", "properties": {"work of separation": {"bar": "missed, with an error in a change of 1.18 J/m², against a bar of 0.45 and 1.44 for predicting no change", "least_change_taken_as_resolved": "1.45 J/m²"}, "contact potential": {"bar": "missed, with an error in a change of 0.41 eV, against a bar of 0.30 and 0.82 for predicting no change", "least_change_taken_as_resolved": "0.45 eV"}}}, "warnings": ["Nothing tests how far the two crystals would react in time, or whether this interface could be grown. Other faces, endings or oxygen contents can give very different values."], "substrate": {"formula": "TaC", "space_group": "Fm-3m", "lattice_lengths_A": [4.455, 4.455, 4.455], "face": "(100)", "cells_in_the_ending": 1, "outer_planes_before_relaxing": "TaC, TaC at 2.2 Å", "on_the_relaxed_bare_face": "each element's outermost atom lies at a depth of 0.0 Å for C and 0.2 Å for Ta", "bare_work_function_eV": 3.68}, "film": {"formula": "Ta", "space_group": "Im-3m", "lattice_lengths_A": [3.294, 3.294, 3.294], "face": "(110)", "cells_in_the_ending": 1, "outer_planes_before_relaxing": "Ta, Ta at 2.3 Å", "note": "The lattice lengths are the unstrained crystal's, and the bare levels the strained film's.", "bare_work_function_eV": 5.04}, "fit": "4 cells of Ta(110) on 3 of TaC(100), with [001] along [011], in 29.8 Å² and 56 atoms; the film is strained by +1.4% and −4.4% in the plane and +2.1% along its normal", "values": {"work_of_separation_J_per_m2": 4.42, "shortest_distance_across_A": 2.18, "contact_potential_eV": 1.36}, "standard_errors": {}, "definitions": {"work_of_separation_J_per_m2": "The energy to part the interface into two relaxed slabs, with the film still strained.", "shortest_distance_across_A": "The shortest distance between an atom of the substrate and one of the film.", "contact_potential_eV": "The film's work function less the substrate's, on the bare faces that join."}, "search": ["the learned potential PET-MAD, with D3's dispersion, relaxed 32 placings, and has a work of separation of 4.34 J/m² for this one", "TaC ends, before relaxing and in one cell of its face, in TaC, TaC at 2.2 Å"], "other_endings": [], "bonding": "shortest distance across 2.18 Å (Ta–C, the film's atom first); contacts within 1.17 times their covalent radii and 0.7 Å of both atoms' shortest: Ta–C 23.5 per nm² at 2.18–2.40 Å, Ta–Ta 13.4 per nm² at 2.70–2.90 Å", "structure": {"cell_A": [[3.15, 0.0, 0.0], [0.0, 9.451, 0.0], [0.0, 0.0, 36.0]], "symbols": "Ta C Ta C Ta C Ta C Ta C Ta C Ta C Ta C Ta C Ta C Ta C Ta C Ta C Ta C Ta C Ta C Ta C Ta C Ta Ta Ta Ta Ta Ta Ta Ta Ta Ta Ta Ta Ta Ta Ta Ta Ta Ta Ta Ta", "substrate_atoms": 36, "positions_from_the_learned_potential_A": [[1.58, 1.58, 6.73], [0.0, 3.15, 6.51], [0.0, 9.45, 8.87], [1.58, 1.58, 8.79], [1.58, 1.58, 11.04], [3.15, -0.0, 11.04], [0.0, 9.44, 13.24], [1.58, 1.57, 13.23], [1.58, 1.57, 15.42], [0.0, 9.44, 15.42], [0.0, 0.03, 17.53], [1.58, 1.57, 17.68], [1.58, 4.73, 6.73], [0.0, 6.3, 6.51], [0.0, 3.15, 8.87], [1.58, 4.73, 8.79], [1.58, 4.73, 11.04], [3.15, 3.15, 11.04], [0.0, 3.15, 13.24], [1.58, 4.73, 13.29], [1.58, 4.76, 15.47], [0.0, 3.15, 15.42], [0.01, 3.12, 17.53], [1.58, 4.68, 18.45], [1.58, 7.88, 6.73], [0.0, 0.0, 6.51], [0.0, 6.3, 8.87], [1.58, 7.88, 8.79], [1.58, 7.88, 11.04], [3.15, 6.3, 11.04], [0.0, 6.3, 13.3], [1.58, 7.87, 13.29], [1.58, 7.84, 15.47], [0.0, 6.3, 15.56], [0.0, 6.3, 17.76], [1.58, 7.92, 18.45], [1.57, 1.57, 29.49], [0.0, 1.57, 27.23], [1.58, 1.57, 24.83], [0.0, 1.57, 22.4], [1.58, 1.57, 19.86], [1.57, 6.3, 29.49], [0.0, 6.3, 27.23], [1.58, 6.3, 24.83], [0.0, 6.3, 22.49], [1.58, 6.3, 20.16], [3.15, 3.93, 29.49], [1.58, 3.94, 27.23], [0.0, 3.93, 24.83], [1.58, 3.92, 22.48], [0.0, 4.04, 20.08], [3.15, 8.66, 29.49], [1.58, 8.66, 27.23], [0.0, 8.66, 24.83], [1.58, 8.68, 22.47], [0.0, 8.56, 20.08]], "relaxed_positions_A": [[1.58, 1.58, 6.73], [0.0, 3.15, 6.51], [0.0, 9.45, 8.87], [1.58, 1.58, 8.79], [1.58, 1.58, 11.04], [3.15, 0.0, 11.04], [0.0, 9.45, 13.26], [1.58, 1.58, 13.22], [1.57, 1.57, 15.41], [-0.0, 9.45, 15.42], [-0.0, 0.05, 17.54], [1.57, 1.58, 17.66], [1.58, 4.73, 6.73], [0.0, 6.3, 6.51], [0.0, 3.15, 8.87], [1.58, 4.73, 8.79], [1.58, 4.73, 11.04], [3.15, 3.15, 11.04], [-0.0, 3.15, 13.26], [1.58, 4.73, 13.27], [1.58, 4.75, 15.47], [-0.0, 3.16, 15.42], [-0.0, 3.1, 17.54], [1.57, 4.71, 18.38], [1.58, 7.88, 6.73], [0.0, 0.0, 6.51], [0.0, 6.3, 8.87], [1.58, 7.88, 8.79], [1.58, 7.88, 11.04], [3.15, 6.3, 11.04], [-0.0, 6.3, 13.3], [1.58, 7.87, 13.27], [1.57, 7.85, 15.47], [-0.0, 6.3, 15.52], [-0.0, 6.3, 17.7], [1.57, 7.89, 18.38], [1.57, 1.57, 29.49], [-0.0, 1.58, 27.23], [1.58, 1.57, 24.83], [-0.0, 1.58, 22.38], [1.58, 1.58, 19.84], [1.57, 6.3, 29.49], [-0.0, 6.3, 27.23], [1.58, 6.3, 24.83], [-0.0, 6.3, 22.49], [1.58, 6.3, 20.14], [3.15, 3.94, 29.49], [1.57, 3.94, 27.23], [-0.0, 3.94, 24.83], [1.58, 3.92, 22.44], [-0.0, 4.05, 20.07], [3.15, 8.66, 29.49], [1.57, 8.66, 27.23], [-0.0, 8.66, 24.83], [1.58, 8.68, 22.44], [-0.0, 8.55, 20.07]], "largest_force_eV_per_A": 0.035}, "run_times": ["structure search with the learned potential PET-MAD and D3 (56 atoms): 77 s on 16 vCPUs (Intel Xeon).", "r²SCAN+rVV10 relaxation of a slab in our DFT code, 3 runs (20 to 56 atoms): 28 to 129 s each on 16 vCPUs (AMD EPYC).", "r²SCAN+rVV10 single point of a slab in our DFT code, 3 runs (20 to 56 atoms): 23 to 120 s each on 16 vCPUs (AMD EPYC)."]}